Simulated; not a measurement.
{"formula": "C10H16BrN2O2S4Sb", "space_group": "P-1", "property": "electric field gradients and quadrupole couplings", "method": {"name": "r²SCAN+rVV10", "program": "dft", "known_error": "In our tests on 74 crystals, 83 quadrupole couplings of various elements lay typically 10% from the measured ones, and within 25% four times in five, though small ones can be far off."}, "notes": ["The gradients are for atoms at rest. Vzz is the tensor's principal value of largest size. A coupling is the size of eQVzz/h, for the isotope's tabulated quadrupole moment Q (Stone, IAEA, INDC(NDS)-0833, 2021). A site's number counts its element's sites in the structure's order.", "Spin–orbit coupling is left out, which can move the gradients at and beside Sb. In our tests it moved some heavy elements' by next to nothing, and Bi's in Bi₂Se₃ by over half.", "Our tests had no ²H, and no ¹⁴N in a molecule. Where water or a CH₃, NH₃ or NH₄ group turns, a measured coupling is an average, and can be far smaller.", "The remaining notes are on the crystal's structure and ground state.", "In a crystal of molecules, the gap in r²SCAN+rVV10 was typically 35 to 45% narrower than by G₀W₀ in our tests."], "caution": "Some of these results are doubtful; see the notes after them.", "structure": {"cell": {"a": 6.33, "b": 11.027, "c": 13.102, "alpha": 70.28, "beta": 82.01, "gamma": 76.5}, "sites": [["N", "2i", 0.2114, 0.3066, 0.0528], ["N", "2i", 0.2828, 0.1489, 0.5946], ["H", "2i", 0.0582, 0.3369, 0.9126], ["H", "2i", 0.075, 0.7452, 0.9639], ["H", "2i", 0.112, 0.1062, 0.9268], ["H", "2i", 0.1089, 0.0252, 0.7143], ["H", "2i", 0.1132, 0.013, 0.5822], ["H", "2i", 0.2144, 0.0548, 0.0588], ["H", "2i", 0.2793, 0.9615, 0.3849], ["H", "2i", 0.2839, 0.9478, 0.2528], ["H", "2i", 0.3023, 0.8231, 0.0493], ["H", "2i", 0.3517, 0.8185, 0.7044], ["H", "2i", 0.3453, 0.1776, 0.7361], ["H", "2i", 0.4403, 0.3821, 0.932], ["H", "2i", 0.4465, 0.9061, 0.927], ["H", "2i", 0.5036, 0.9062, 0.5896], ["H", "2i", 0.5033, 0.2517, 0.6182], ["H", "2i", 0.4694, 0.6785, 0.9342], ["Sb", "2i", 0.0125, 0.5261, 0.6766], ["C", "2i", 0.0831, 0.2628, 0.9925], ["C", "2i", 0.1217, 0.3592, 0.13], ["C", "2i", 0.2019, 0.1321, 0.9792], ["C", "2i", 0.1947, 0.2452, 0.5108], ["C", "2i", 0.2107, 0.0235, 0.6398], ["C", "2i", 0.4062, 0.9111, 0.665], ["C", "2i", 0.3824, 0.956, 0.3111], ["C", "2i", 0.4352, 0.1647, 0.6616], ["C", "2i", 0.4383, 0.3034, 0.0099], ["C", "2i", 0.4614, 0.8286, 0.0059], ["O", "2i", 0.4124, 0.1407, 0.9279], ["O", "2i", 0.463, 0.0737, 0.2626], ["S", "2i", 0.0049, 0.2253, 0.4386], ["S", "2i", 0.1493, 0.6222, 0.8316], ["S", "2i", 0.2727, 0.3964, 0.4664], ["S", "2i", 0.287, 0.4145, 0.1933], ["Br", "2i", 0.1565, 0.7059, 0.2666]], "relaxed_in": "r²SCAN+rVV10", "starting_structure": "a measured one from the Crystallography Open Database"}, "values": {"sites": {"N1": {"Vzz_1e21_V_per_m2": -7.2, "asymmetry": 0.13, "isotope": "14N", "quadrupole_coupling_size_MHz": 3.56, "highest_NQR_line_MHz": 2.78}, "N2": {"Vzz_1e21_V_per_m2": -6.77, "asymmetry": 0.16, "isotope": "14N", "quadrupole_coupling_size_MHz": 3.35, "highest_NQR_line_MHz": 2.65}, "H1": {"Vzz_1e21_V_per_m2": 2.69, "asymmetry": 0.05, "isotope": "2H", "quadrupole_coupling_size_MHz": 0.186, "highest_NQR_line_MHz": 0.142}, "H2": {"Vzz_1e21_V_per_m2": 2.72, "asymmetry": 0.07, "isotope": "2H", "quadrupole_coupling_size_MHz": 0.188, "highest_NQR_line_MHz": 0.144}, "H3": {"Vzz_1e21_V_per_m2": 2.69, "asymmetry": 0.08, "isotope": "2H", "quadrupole_coupling_size_MHz": 0.186, "highest_NQR_line_MHz": 0.143}, "H4": {"Vzz_1e21_V_per_m2": 2.65, "asymmetry": 0.05, "isotope": "2H", "quadrupole_coupling_size_MHz": 0.183, "highest_NQR_line_MHz": 0.14}, "H5": {"Vzz_1e21_V_per_m2": 2.7, "asymmetry": 0.07, "isotope": "2H", "quadrupole_coupling_size_MHz": 0.186, "highest_NQR_line_MHz": 0.143}, "H6": {"Vzz_1e21_V_per_m2": 2.58, "asymmetry": 0.06, "isotope": "2H", "quadrupole_coupling_size_MHz": 0.178, "highest_NQR_line_MHz": 0.136}, "H7": {"Vzz_1e21_V_per_m2": 2.59, "asymmetry": 0.05, "isotope": "2H", "quadrupole_coupling_size_MHz": 0.179, "highest_NQR_line_MHz": 0.136}, "H8": {"Vzz_1e21_V_per_m2": 2.73, "asymmetry": 0.06, "isotope": "2H", "quadrupole_coupling_size_MHz": 0.189, "highest_NQR_line_MHz": 0.144}, "H9": {"Vzz_1e21_V_per_m2": 2.7, "asymmetry": 0.08, "isotope": "2H", "quadrupole_coupling_size_MHz": 0.187, "highest_NQR_line_MHz": 0.144}, "H10": {"Vzz_1e21_V_per_m2": 2.67, "asymmetry": 0.07, "isotope": "2H", "quadrupole_coupling_size_MHz": 0.184, "highest_NQR_line_MHz": 0.141}, "H11": {"Vzz_1e21_V_per_m2": 2.62, "asymmetry": 0.04, "isotope": "2H", "quadrupole_coupling_size_MHz": 0.181, "highest_NQR_line_MHz": 0.138}, "H12": {"Vzz_1e21_V_per_m2": 2.62, "asymmetry": 0.06, "isotope": "2H", "quadrupole_coupling_size_MHz": 0.181, "highest_NQR_line_MHz": 0.139}, "H13": {"Vzz_1e21_V_per_m2": 2.57, "asymmetry": 0.06, "isotope": "2H", "quadrupole_coupling_size_MHz": 0.177, "highest_NQR_line_MHz": 0.136}, "H14": {"Vzz_1e21_V_per_m2": 2.61, "asymmetry": 0.06, "isotope": "2H", "quadrupole_coupling_size_MHz": 0.181, "highest_NQR_line_MHz": 0.138}, "H15": {"Vzz_1e21_V_per_m2": 2.68, "asymmetry": 0.07, "isotope": "2H", "quadrupole_coupling_size_MHz": 0.185, "highest_NQR_line_MHz": 0.142}, "H16": {"Vzz_1e21_V_per_m2": 2.65, "asymmetry": 0.1, "isotope": "2H", "quadrupole_coupling_size_MHz": 0.183, "highest_NQR_line_MHz": 0.141}, "Sb": {"Vzz_1e21_V_per_m2": -18.8, "asymmetry": 0.07, "isotope": "121Sb", "quadrupole_coupling_size_MHz": 247, "highest_NQR_line_MHz": 73.9}, "C1": {"Vzz_1e21_V_per_m2": 3.31, "asymmetry": 0.23}, "C2": {"Vzz_1e21_V_per_m2": 2.28, "asymmetry": 0.37}, "C3": {"Vzz_1e21_V_per_m2": 3.41, "asymmetry": 0.34}, "C4": {"Vzz_1e21_V_per_m2": 2.3, "asymmetry": 0.13}, "C5": {"Vzz_1e21_V_per_m2": 3.38, "asymmetry": 0.21}, "C6": {"Vzz_1e21_V_per_m2": 3.56, "asymmetry": 0.42}, "C7": {"Vzz_1e21_V_per_m2": 3.56, "asymmetry": 0.35}, "C8": {"Vzz_1e21_V_per_m2": 3.6, "asymmetry": 0.26}, "C9": {"Vzz_1e21_V_per_m2": 3.5, "asymmetry": 0.18}, "C10": {"Vzz_1e21_V_per_m2": 3.81, "asymmetry": 0.41}, "O1": {"Vzz_1e21_V_per_m2": -18.9, "asymmetry": 0.85, "isotope": "17O", "quadrupole_coupling_size_MHz": 11.7, "highest_NQR_line_MHz": 3.17}, "O2": {"Vzz_1e21_V_per_m2": -18.7, "asymmetry": 0.87, "isotope": "17O", "quadrupole_coupling_size_MHz": 11.6, "highest_NQR_line_MHz": 3.13}, "S1": {"Vzz_1e21_V_per_m2": 18.0, "asymmetry": 0.29, "isotope": "33S", "quadrupole_coupling_size_MHz": 30.1, "highest_NQR_line_MHz": 15.3}, "S2": {"Vzz_1e21_V_per_m2": 18.9, "asymmetry": 0.15, "isotope": "33S", "quadrupole_coupling_size_MHz": 31.7, "highest_NQR_line_MHz": 15.9}, "S3": {"Vzz_1e21_V_per_m2": 17.6, "asymmetry": 0.46, "isotope": "33S", "quadrupole_coupling_size_MHz": 29.5, "highest_NQR_line_MHz": 15.3}, "S4": {"Vzz_1e21_V_per_m2": 17.3, "asymmetry": 0.86, "isotope": "33S", "quadrupole_coupling_size_MHz": 29.0, "highest_NQR_line_MHz": 16.2}, "Br": {"Vzz_1e21_V_per_m2": 23.8, "asymmetry": 0.14, "Vzz_axis": "towards a neighbouring Sb", "isotope": "79Br", "quadrupole_coupling_size_MHz": 177, "highest_NQR_line_MHz": 89.0}}}, "ground_state": {"method": "r²SCAN+rVV10", "program": "dft", "energy_above_hull_meV_per_atom": 204, "magnetic_order": "none"}, "notes_on_the_results": {"notes": ["By Löwdin's projections, Br's p orbital along the axis of Vzz holds 1.68 electrons, and the two across it 1.94 each on average. These counts move charge from anions to cations, so they compare only between sites with like neighbours, and to about 0.03 electron. In our tests such counts followed large changes of a gradient, but not always those of about 10%.", "Where the asymmetry is near 1, Vzz's sign and axis say little."]}, "run_times": {"this_property": ["r²SCAN+rVV10 single point with electric field gradients (72 atoms, 60 k-points): 55 s on 16 vCPUs (Intel Xeon).", "r²SCAN+rVV10 single point (72 atoms, 60 k-points): 98 s on 16 vCPUs (Intel Xeon).", "Together these used 41 vCPU-minutes."]}}